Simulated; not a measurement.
{"formula": "Y2In5Ga", "space_group": "Pbam", "property": "relaxed structure and formation energy", "method": {"name": "r²SCAN", "program": "dft", "known_error": "On alloys and other crystals with few anions or none in our tests, it missed measured formation enthalpies by 0.05 eV per atom and volumes by 1.5% on average. Its competing phases and elements may have used any of our builds. Put on one zero, their energies agreed within 0.13 meV per atom in nine of ten, but about one magnetic run in fifty ended in another state."}, "notes": ["A learned potential took the relaxation's first steps, and DFT finished it. No distortion of lower symmetry was looked for, except any that an order of spins or orbitals brings, so the crystal may be unstable against one.", "The hull is built from a list of measured and predicted phases of these elements, in the same method. Most of those were relaxed by a learned potential and then loosely by DFT, which in a few left the potential's cell as it was.", "In our tests the cohesive energies of 22 transition metals missed by 0.4 eV per atom on average, and a compound carries its elements' errors in proportion.", "The states at the Fermi level are averaged over about 0.1 eV.", "A label such as In1 counts that element's sites, in the structure's order.", "The formation energy is relative to hcp Y (ferromagnetic in r²SCAN, unlike the real metal; the moments lower that metal by about 40 meV per Y atom), tetragonal In and α-Ga.", "Our list of phases has no other structure of this formula, so none was compared."], "structure": {"cell": {"a": 6.485, "b": 12.973, "c": 4.517}, "sites": [["Y", "4g", 0.234, 0.38, 0], ["In", "2b", 0, 0, 0.5], ["In", "4g", 0.2405, 0.1258, 0], ["In", "4h", 0.0135, 0.7478, 0.5], ["Ga", "2d", 0, 0.5, 0.5]], "relaxed_in": "r²SCAN", "before_relaxation": {"source": "a calculated one from the Alexandria database", "space_group": "Pbam", "cell": {"a": 6.522, "b": 13.057, "c": 4.561}, "sites": [["Y", "4g", 0.2358, 0.3798, 0], ["In", "2b", 0, 0, 0.5], ["In", "4g", 0.2418, 0.1259, 0], ["In", "4h", 0.012, 0.7479, 0.5], ["Ga", "2d", 0, 0.5, 0.5]]}}, "values": {"formation_energy_eV_per_atom": -0.516, "energy_above_hull_meV_per_atom": 25, "cohesive_energy_eV_per_atom": 3.4, "band_gap_eV": 0.0, "states_at_fermi_level_per_eV_per_atom": 0.45, "unenhanced_sommerfeld_coefficient_mJ_per_K2_per_mol_of_atoms": 1.07, "density_g_per_cm3": 7.18, "volume_Å3_per_atom": 23.75, "magnetic_order": "none", "dimensions_of_bonding": 3, "is_polar": false, "nearest_neighbours_Å": {"Y–Ga": 3.14, "In–In": 3.19}, "neighbours": {"Y": "2 Ga at 3.14 Å and 10 In at 3.19 to 3.30 Å [cuboctahedron]", "In1": "6 In (4 at 3.19 and 2 at 3.27 Å), 4 Y at 3.24 Å and 2 Ga at 3.24 Å [cuboctahedron]", "In2": "6 In (4 at 3.19 and 2 at 3.24 Å), 4 Y at 3.19 to 3.30 Å and 2 Ga at 3.26 Å [cuboctahedron]", "In3": "7 In (2 at 3.19, 4 at 3.24 and 1 at 3.27 Å), 1 Ga at 3.22 Å and 4 Y (2 at 3.23 and 2 at 3.27 Å) [cuboctahedron]", "Ga": "4 Y at 3.14 Å and 8 In (2 at 3.22, 2 at 3.24 and 4 at 3.26 Å) [cuboctahedron]"}, "lowest_mixture_of_other_formulas": [{"formula": "YIn3", "space_group": "Pm-3m", "share_of_atoms": 0.75, "formation_energy_eV_per_atom": -0.528, "structure_is_from": "the Materials Project"}, {"formula": "YGa2", "space_group": "P6/mmm", "share_of_atoms": 0.188, "formation_energy_eV_per_atom": -0.773, "structure_is_from": "the Materials Project"}, {"formula": "In", "share_of_atoms": 0.062}], "energy_above_that_mixture_meV_per_atom": 25}, "notes_on_the_results": {"notes": ["The relaxed crystal is itself among the listed phases, one from Alexandria.", "No lower state came from starting with parallel or opposed spins."]}, "run_times": {"relaxation_and_ground_state": ["The learned potential PET-MAD, first guess at the structure, which DFT may not use (16 atoms): 8 s on 4 vCPUs (Intel Xeon).", "r²SCAN single point, 3 runs (16 atoms): from 18 s (80 k-points, light settings) to 25 s (24 k-points, spin-polarised) on 4 vCPUs (AMD EPYC), summing to 65 s.", "r²SCAN single point, 8 runs: from 8 s (16 atoms, 80 k-points, spin-polarised, light settings) to 23 s (32 atoms, 48 k-points, spin-polarised, light settings) on 16 vCPUs (AMD EPYC), summing to 1.9 min.", "r²SCAN relaxation (16 atoms, 96 k-points, 4 steps): 15 s on 16 vCPUs (AMD EPYC).", "r²SCAN single point with band energies (16 atoms, 150 k-points, bands at 130 k-points): 22 s on 16 vCPUs (AMD EPYC).", "Together these used 45 vCPU-minutes."]}}